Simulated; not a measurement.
{"formula": "HfPSe", "space_group": "Immm", "property": "plasma frequency and Fermi velocity", "method": {"name": "r²SCAN", "program": "The DFT code and BoltzTraP2 26.3.1", "known_error": "In our tests on 28 metals, its plasma frequencies missed the measured ones by 13% in the median and were mostly too high, most of all in the magnets Fe and FeSn, at 1.7 and 2.6 times the measured."}, "notes": ["BoltzTraP2 interpolated the bands from 6581 irreducible k-points. The sums over the Fermi surface are at 300 K, without spin–orbit coupling. The plasma frequency is Drude's, unscreened. All electrons are taken to have one mean free path λ, which isn't calculated. Correlations that make electrons heavier are left out."], "caution": "Some of these results are doubtful; see the notes after them.", "values": {"plasma_frequency_eV": 1.47, "rms_fermi_velocity_1e5_m_per_s": 3.48, "resistivity_times_mean_free_path_1e-16_ohm_m2": 91.1, "lowest_plasma_frequency_eV": 0.73, "highest_plasma_frequency_eV": 2.28, "resistivity_times_mean_free_path_along_best_axis_1e-16_ohm_m2": 42.2, "resistivity_times_mean_free_path_along_worst_axis_1e-16_ohm_m2": 248}, "structure": {"cell": {"a": 3.575, "b": 5.009, "c": 12.656}, "sites": [["Hf", "4i", 0, 0, 0.3738], ["P", "4g", 0, 0.2292, 0], ["Se", "4j", 0.5, 0, 0.2118]], "relaxed_in": "r²SCAN", "starting_structure": "a calculated one from the Alexandria database"}, "ground_state": {"method": "r²SCAN", "program": "dft", "energy_above_hull_meV_per_atom": 48, "magnetic_order": "none"}, "notes_on_the_results": {"notes": ["The plasma frequency is 2.28 eV along a, 0.88 along c and 0.73 along b, with a root mean square of 1.47. On their own k-mesh, these sums have 0.13 states per eV and atom at the Fermi level.", "The resistivity times λ is 42.2 × 10⁻¹⁶ Ω m² along a, 191 along c and 248 along b, with a harmonic mean of 91.1.", "In this method it has few carriers, whose number rests on a slight overlap of the bands, so these figures are only rough."]}, "run_times": {"this_property": ["r²SCAN single point with band energies (6 atoms, 384 k-points, bands at 149 k-points): 17 s on 4 vCPUs (AMD EPYC).", "r²SCAN single point with band energies, 10 runs (6 atoms, 384 k-points): from 8 s (bands at 306 k-points) to 29 s (bands at 2,194 k-points) on 16 vCPUs (AMD EPYC), summing to 2.7 min.", "BoltzTraP2, band interpolation and Boltzmann transport, 4 runs (6 atoms, 5 bands): from 4 s (149 irreducible k-points) to 30 s (2,155 irreducible k-points) on 4 vCPUs (AMD EPYC), summing to 45 s.", "BoltzTraP2, band interpolation and Boltzmann transport (6 atoms, 5 bands, 6,581 irreducible k-points): 3.3 min on 32 vCPUs (AMD EPYC).", "Together these used 2.5 vCPU-hours."]}}